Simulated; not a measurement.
{"formula": "Cu2ZrSi", "space_group": "Cmcm", "property": "electric field gradients and quadrupole couplings", "method": {"name": "r²SCAN", "program": "dft", "known_error": "In our tests on 74 crystals, 83 quadrupole couplings of various elements lay typically 10% from the measured ones, and within 25% four times in five, though small ones can be far off."}, "notes": ["The gradients are for atoms at rest. Vzz is the tensor's principal value of largest size. A coupling is the size of eQVzz/h, for the isotope's tabulated quadrupole moment Q (Stone, IAEA, INDC(NDS)-0833, 2021)."], "caution": "Some of these results are doubtful; see the notes after them.", "values": {"sites": {"Cu": {"Vzz_1e21_V_per_m2": -1.25, "asymmetry": 0.92, "Vzz_axis": "at 55° to its shortest bond (to Si)", "isotope": "63Cu", "quadrupole_coupling_size_MHz": 6.65, "highest_NQR_line_MHz": 3.76}, "Zr": {"Vzz_1e21_V_per_m2": -3.35, "asymmetry": 0.86, "isotope": "91Zr", "quadrupole_coupling_size_MHz": 14.3, "highest_NQR_line_MHz": 3.86}, "Si": {"Vzz_1e21_V_per_m2": 3.49, "asymmetry": 0.57}}}, "structure": {"cell": {"a": 3.938, "b": 9.434, "c": 6.249}, "sites": [["Cu", "8f", 0, 0.129, 0.0544], ["Zr", "4c", 0, 0.4166, 0.25], ["Si", "4c", 0, 0.7044, 0.25]], "relaxed_in": "r²SCAN", "starting_structure": "a calculated one from the Alexandria database"}, "ground_state": {"method": "r²SCAN", "program": "dft", "energy_above_hull_meV_per_atom": 81, "magnetic_order": "none"}, "notes_on_the_results": {"notes": ["By Löwdin's projections, Cu's d orbitals hold 9.68 electrons, and dxy + dx²−y² − (dxz + dyz)/2 − dz² is +0.01, with z along the axis of Vzz. These counts move charge from anions to cations, so they compare only between sites with like neighbours, and to about 0.03 electron. A positive imbalance makes Vzz more positive, but uneven p orbitals, which aren't counted, often outweigh it.", "At Zr and Si, a coarser mesh of k-points may change the gradient by up to a quarter, or by 0.04 × 10²¹ V/m² where it is small.", "Where the asymmetry is near 1, Vzz's sign and axis say little."]}, "run_times": {"this_property": ["r²SCAN single point with electric field gradients, 2 runs (8 atoms): 20 s (3,402 k-points) and 22 s (1,600 k-points) on 16 vCPUs (Intel Xeon).", "r²SCAN single point (8 atoms, 800 k-points): 44 s on 4 vCPUs (Intel Xeon).", "Together these used 14 vCPU-minutes."]}}